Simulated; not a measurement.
{"formula": "VCr5Ga2", "space_group": "P-4m2", "property": "electric field gradients and quadrupole couplings", "method": {"name": "r²SCAN", "program": "dft", "known_error": "In our tests on 74 crystals, none a known magnet or with a U, 83 quadrupole couplings lay typically 10% from the measured ones, but small ones can be far off, and in four salts with nearly degenerate d orbitals Fe's Mössbauer splittings were mostly 1.6 to 3 times too large."}, "notes": ["The gradients are for atoms at rest. Vzz is the tensor's principal value of largest size. A coupling is the size of eQVzz/h, for the isotope's tabulated quadrupole moment Q (Stone, IAEA, INDC(NDS)-0833, 2021). A site's number counts its element's sites in the structure's order.", "The gradients are those of the magnetic state, whose order, uneven filling of the orbitals or slight distortion can give a site a gradient or an asymmetry that the structure's symmetry forbids. Where it makes a site's atoms differ, the largest is given. An NQR line leaves out the hyperfine field of that order, which would split it.", "The remaining notes are on the crystal's structure and ground state.", "r²SCAN puts the magnetic metals Cr, Fe and Co too low in energy beside many of their compounds, so one that has been made can seem unstable, most of all where that element is among its competing phases.", "r²SCAN can give a metal moments that are too large, or that the real one lacks, and can choose the wrong order."], "caution": "Some of these results are doubtful; see the notes after them.", "structure": {"cell": {"a": 4.596, "c": 4.572}, "sites": [["V", "1a", 0, 0, 0], ["Cr", "1d", 0, 0, 0.5], ["Cr", "4k", 0.252, 0.5, 0.2485], ["Ga", "2g", 0, 0.5, 0.7467]], "relaxed_in": "r²SCAN", "starting_structure": "a calculated one from the Open Quantum Materials Database"}, "values": {"sites": {"V": {"Vzz_1e21_V_per_m2": 2.58, "asymmetry": 0.0, "isotope": "51V", "quadrupole_coupling_size_MHz": 3.24, "highest_NQR_line_MHz": 0.695}, "Cr1": {"Vzz_1e21_V_per_m2": 2.92, "asymmetry": 0.0, "isotope": "53Cr", "quadrupole_coupling_size_MHz": 10.6, "highest_NQR_line_MHz": 5.3}, "Cr2": {"Vzz_1e21_V_per_m2": 1.85, "asymmetry": 0.09, "isotope": "53Cr", "quadrupole_coupling_size_MHz": 6.72, "highest_NQR_line_MHz": 3.36}, "Ga": {"Vzz_1e21_V_per_m2": -0.32, "asymmetry": 0.85, "Vzz_axis": "along c", "isotope": "69Ga", "quadrupole_coupling_size_MHz": 1.34, "highest_NQR_line_MHz": 0.745}}}, "ground_state": {"method": "r²SCAN", "program": "dft", "energy_above_hull_meV_per_atom": 172, "magnetic_order": "antiferromagnetic"}, "notes_on_the_results": {"notes": ["By Löwdin's projections, Ga's p orbital along the axis of Vzz holds 0.91 electrons, and the two across it 0.90 each on average. These counts move charge from anions to cations, so they compare only between sites with like neighbours, and to about 0.03 electron. In our tests an imbalance of under 0.2 electron followed the gradient poorly.", "At V, Cr1 and Cr2, a coarser mesh of k-points may change the gradient by up to a quarter, or by 0.04 × 10²¹ V/m² where it is small.", "Where the asymmetry is near 1, Vzz's sign and axis say little."]}, "run_times": {"this_property": ["r²SCAN single point with electric field gradients, 2 runs (16 atoms, spin-polarised): 53 s (448 k-points) and 85 s (980 k-points) on 16 vCPUs (AMD EPYC).", "r²SCAN single point (16 atoms, 448 k-points, spin-polarised): 68 s on 16 vCPUs (AMD EPYC).", "Together these used 55 vCPU-minutes."]}}